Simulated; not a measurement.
{"formula": "Pb2B2S5", "space_group": "P4_12_12", "property": "electric field gradients and quadrupole couplings", "method": {"name": "r²SCAN", "program": "dft", "known_error": "In our tests on 74 crystals, 83 quadrupole couplings of various elements lay typically 10% from the measured ones, and within 25% four times in five, though small ones can be far off."}, "notes": ["The gradients are for atoms at rest. Vzz is the tensor's principal value of largest size. A coupling is the size of eQVzz/h, for the isotope's tabulated quadrupole moment Q (Stone, IAEA, INDC(NDS)-0833, 2021). A site's number counts its element's sites in the structure's order.", "Spin–orbit coupling is left out, which can move the gradients at and beside Pb. In our tests it moved some heavy elements' by next to nothing, and Bi's in Bi₂Se₃ by over half.", "We haven't compared a gradient at Pb1 and Pb2 with measurement, so the known error doesn't cover it.", "The remaining notes are on the crystal's structure and ground state.", "Without spin–orbit coupling, the gap in r²SCAN of a compound of Pb, Bi or Po can be far wider than the real one, as it is in PbTe and Bi₂Te₃.", "With spin–orbit coupling a gap in r²SCAN is usually too narrow, so it needn't be nearer the real one than the gap without."], "caution": "Some of these results are doubtful; see the notes after them.", "structure": {"cell": {"a": 9.702, "c": 15.662}, "sites": [["Pb", "8b", 0.0491, 0.3537, 0.0876], ["Pb", "8b", 0.0575, 0.7663, 0.07], ["B", "8b", 0.068, 0.0942, 0.8157], ["B", "8b", 0.0741, 0.7718, 0.8192], ["S", "4a", 0.4016, 0.4016, 0], ["S", "4a", 0.7356, 0.7356, 0], ["S", "8b", 0.066, 0.934, 0.6098], ["S", "8b", 0.0717, 0.2515, 0.8885], ["S", "8b", 0.0737, 0.6157, 0.8955], ["S", "8b", 0.0947, 0.235, 0.2517]], "relaxed_in": "r²SCAN", "starting_structure": "a calculated one from the Materials Project"}, "values": {"sites": {"Pb1": {"Vzz_1e21_V_per_m2": 12.0, "asymmetry": 0.83}, "Pb2": {"Vzz_1e21_V_per_m2": -19.3, "asymmetry": 0.9}, "B1": {"Vzz_1e21_V_per_m2": -0.195, "asymmetry": 0.99, "isotope": "11B", "quadrupole_coupling_size_MHz": 0.191, "highest_NQR_line_MHz": 0.11}, "B2": {"Vzz_1e21_V_per_m2": -0.24, "asymmetry": 0.87, "Vzz_axis": "towards a neighbouring S", "isotope": "11B", "quadrupole_coupling_size_MHz": 0.233, "highest_NQR_line_MHz": 0.13}, "S1": {"Vzz_1e21_V_per_m2": -8.58, "asymmetry": 0.82, "isotope": "33S", "quadrupole_coupling_size_MHz": 14.4, "highest_NQR_line_MHz": 7.97}, "S2": {"Vzz_1e21_V_per_m2": -14.9, "asymmetry": 0.49, "isotope": "33S", "quadrupole_coupling_size_MHz": 25.0, "highest_NQR_line_MHz": 13.0}, "S3": {"Vzz_1e21_V_per_m2": -9.04, "asymmetry": 0.91, "isotope": "33S", "quadrupole_coupling_size_MHz": 15.2, "highest_NQR_line_MHz": 8.57}, "S4": {"Vzz_1e21_V_per_m2": 8.24, "asymmetry": 0.45, "isotope": "33S", "quadrupole_coupling_size_MHz": 13.8, "highest_NQR_line_MHz": 7.14}, "S5": {"Vzz_1e21_V_per_m2": 6.93, "asymmetry": 0.4, "isotope": "33S", "quadrupole_coupling_size_MHz": 11.6, "highest_NQR_line_MHz": 5.97}, "S6": {"Vzz_1e21_V_per_m2": -9.57, "asymmetry": 0.56, "isotope": "33S", "quadrupole_coupling_size_MHz": 16.1, "highest_NQR_line_MHz": 8.44}}}, "ground_state": {"method": "r²SCAN", "program": "dft", "energy_above_hull_meV_per_atom": 0, "magnetic_order": "none"}, "notes_on_the_results": {"notes": ["By Löwdin's projections, B1's p orbital along the axis of Vzz holds 0.79 electrons, and the two across it 0.78 each on average; B2's p orbital along the axis of Vzz holds 0.79 electrons, and the two across it 0.77 each on average. These counts move charge from anions to cations, so they compare only between sites with like neighbours, and to about 0.03 electron. In our tests an imbalance of under 0.2 electron followed the gradient poorly.", "Where the asymmetry is near 1, Vzz's sign and axis say little.", "The remaining notes are on the crystal's structure and ground state.", "The ground state's band edges weren't searched for again with spin–orbit coupling, so its gap with that may be too wide."]}, "run_times": {"this_property": ["r²SCAN single point with electric field gradients (72 atoms, 36 k-points): 70 s on 16 vCPUs (Intel Xeon).", "r²SCAN single point (72 atoms, 36 k-points): 2.8 min on 16 vCPUs (Intel Xeon).", "Together these used 64 vCPU-minutes."]}}